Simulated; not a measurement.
{"formula": "BaAlNbO5", "space_group": "C2/c", "property": "point defect", "of": {"defect": "interstitial O"}, "method": {"name": "r²SCAN supercell at one k-point, searched from several starting structures in PBEsol, corrected for its size, and set against HSE06's band edges", "program": "VASP 6.6.1, with our DFT code for the band edges and the permittivity, and pydefect 0.10.1 for the correction"}, "notes": ["Charges from +2 to −2 were calculated, in a supercell of 80 atoms whose images lie 10.6 Å apart. There, at one mean-value k-point, away from Γ, VASP relaxed 16 defect structures with PBEsol, and then, with r²SCAN, the best at each charge that the defect held. A relaxation stops, often at its first step in the second functional, once it is predicted to gain under 4 meV more in the first or 8 meV in the second, and that gain is counted. One that runs out of steps may have up to 50 meV left. The size correction (after Kumagai and Oba) uses a static permittivity of 13 to 146 by axis.", "The remaining notes are on the crystal's structure and ground state.", "In a wide-gap oxide of Ti, V, Nb, Ta, Mo or W, the gap in r²SCAN is typically 0 to 15% below the measured edge of absorption, by our tests."], "caution": "Some of these results are doubtful; see the notes after them.", "values": {"host_band_gap_eV": 4.48, "stable_charges": [2, 1, 0, -2], "further_charges_may_be_stable": true, "transition_levels": [{"charges": "+2/+1", "above_valence_band_eV": 0.82, "below_conduction_band_eV": 3.66}, {"charges": "+1/0", "above_valence_band_eV": 1.2, "below_conduction_band_eV": 3.28}, {"charges": "0/-2", "above_valence_band_eV": 2.73, "below_conduction_band_eV": 1.75}], "formation_energy_with_fermi_level_at_valence_band_top_eV": {"+2": -0.04, "+1": 0.79, "0": 1.99, "-1": 4.78, "-2": 7.44}, "formation_energy_with_fermi_level_in_mid_gap_eV": 1.99, "growth_for_these_energies": {"favours_the_defect": "most", "chemical_potentials_from_elements_at_0_K_eV": {"O": -1.1}, "in_equilibrium_with": ["the phases into which the crystal would decompose, in its place", "O₂ gas at 1000 K and 1 bar"]}, "opposite_growth": {"chemical_potentials_from_elements_at_0_K_eV": {"O": -3.8}, "in_equilibrium_with": ["the phases into which the crystal would decompose, in its place", "solid BaNb₂O₆ from the Materials Project", "solid Ba₅Nb₄O₁₅ from the Materials Project", "solid Ba₉Nb₁₀O₃₀ from the Materials Project"], "adds_to_formation_energy_eV": 2.7}, "unpaired_electrons": {"+2": 0, "+1": 1, "0": 0, "-2": 0}, "capture_of_a_carrier": {"charge_before": -2, "captures": "hole", "zero_phonon_line_eV": 2.66, "relaxation_energy_eV": 1.82, "mean_phonon_energy_meV": null, "huang_rhys_factor": null, "classical_barrier_to_nonradiative_capture_eV": null, "emission_peak_if_radiative_eV": 0.84, "emission_width_at_300_K_eV": 0.77}}, "structure": {"cell": {"a": 7.042, "b": 9.358, "c": 7.524, "beta": 114.39}, "sites": [["Ba", "4e", 0, 0.3321, 0.25], ["Al", "4e", 0, 0.6898, 0.25], ["Nb", "4a", 0, 0, 0], ["O", "4e", 0, 0.0556, 0.25], ["O", "8f", 0.0856, 0.1989, 0.605], ["O", "8f", 0.204, 0.4281, 0.8987]], "relaxed_in": "r²SCAN", "starting_structure": "a guess, made by putting other elements into a known structure and scaling its cell"}, "ground_state": {"method": "r²SCAN", "program": "our DFT code", "energy_above_hull_meV_per_atom": 56, "magnetic_order": "none"}, "notes_on_the_results": {"notes": ["Aligned by the mean electrostatic potential, HSE06's valence-band top lies 0.74 eV below r²SCAN's, and its conduction-band bottom 0.32 eV above r²SCAN's, whose gap is 3.41 eV with the supercell's settings. Unless it is said below, a deep level stays put while those edges move, so its depth changes by that edge's shift.", "The level (0/−2) takes more than one electron at once, but there the charge −1 lies 0.07 eV higher, so near that a negative U isn't shown.", "At a charge of −2, it has 1 Al at 1.97 Å, 2 Nb at 2.09 Å, 3 O at 2.28 to 2.41 Å and 1 Ba at 2.74 Å, and 2 O atoms have moved 0.6 to 0.7 Å away from it. At a charge of 0, it has 1 O at 1.51 Å. At a charge of +1, with one unpaired electron and 79% of the atoms' spin on two O, it has 1 O at 1.34 Å, and one O atom has moved 0.7 Å away from it. At a charge of +2, it has 2 O at 1.44 to 1.49 Å.", "These energies put the crystal 56 meV per atom above its competing phases of other formulas, so it is taken as level with them, which narrows the chemical potentials' range or fixes them. From its element at 0 K, whatever else that would form, it costs 1.10 eV less.", "At a charge of −2 the defect can capture a hole from the valence-band top, which frees 2.66 eV. The atoms then rearrange, by 13.2 amu^½ Å in mass-weighted distance, and give 1.82 eV to phonons, so the emission peaks at 0.84 eV. Of that relaxation, 0.34 eV is the correction for the cell's size, mostly for the ions' polarisation beyond it. The motion and its forces are only those within the cell. An atom moves by 1.5 Å or more, so that distance is too long if a like site lies nearer. By the forces that set off that motion, the phonons' mean energy is 32 meV, and so the Huang–Rhys factor is 56. That makes the band 0.57 eV wide at half its height in the cold, and 0.77 eV at 300 K. The two states' parabolas cross 0.10 eV up, which is the classical barrier to capture without light. Any error in HSE06's gap passes into these energies. This capture is at the level (−1/−2), 2.66 eV above the valence-band top and 1.82 eV below the conduction-band bottom. That isn't among the levels above, since the state at a charge of −1 misses being stable by 0.07 eV where it comes nearest. In that state, with one unpaired electron and 69% of the atoms' spin on one O, it has 1 Al at 1.85 Å, 1 O at 2.15 Å and 2 Ba at 2.57 to 2.60 Å, and one O atom has moved 0.7 Å away from it. One pair of parabolas doesn't describe so long a move, so the phonons' energy, the Huang–Rhys factor and the barrier can't be trusted. The hole is taken from its band's edge, though by this method it first traps itself in this crystal, by 0.91 eV, which would lower the zero-phonon line by as much. In our tests in GaN, this method's emission peaks were 0.15 to 0.9 eV too low.", "O₂ is taken as no richer than at 1000 K and 1 bar, and all else is at 0 K. With the Fermi level less than 0.02 eV above the valence-band top, or less than 0.76 eV below the conduction-band bottom, its energy is below zero, so it would form until it had pushed the Fermi level back. No growth is in equilibrium with so unstable a crystal. Its own atoms' chemical potentials are on average 0.06 eV higher than those that are used, and one element's may be many times that, which would shift the formation energies, but not the levels.", "By this method, the last hole at a charge of +2 is bound hardly more deeply, if at all, than one that traps itself in the perfect crystal, which gains 0.91 eV with its self-interaction avoided. So it may belong or pass to the host, and that charge may not be stable. Each charge's spin was chosen at a k-point that splits degenerate levels, and in PBEsol unless another came close there, so a higher one may be the true one. Only its likeliest places were calculated, so a lower one may have been missed. Only the nearest neighbours are listed, so longer bonds may be left out. In such a compound of Nb, HSE06's gap may be too wide as well as too narrow, and the levels' depths err with it. The edges' error also passes into the formation energies of charged states, and of those with a shallow or localised carrier."], "on_the_method": {"known_error": "This sort of defect wasn't checked systematically, but donors' levels deeper than 0.1 eV were 0.4 eV from measured ones on average, and anion vacancies' 0.6 eV; formation energies were 0.5 eV off for Schottky and Frenkel pairs, nearly all in halides, and a like calculation of neutral oxygen vacancies was 0.8 eV off."}}, "run_times": {"this_property": ["Our DFT code, r²SCAN single point (16 atoms, 45 k-points): 12 s on 4 vCPUs (Intel Xeon).", "Our DFT code, HSE06 single point with band energies (16 atoms, 24 k-points, bands at 5 k-points): 64 s on 16 vCPUs (Intel Xeon).", "Our DFT code, r²SCAN single point with band energies (16 atoms, 84 k-points, bands at 4 k-points): 24 s on 4 vCPUs (Intel Xeon).", "Our DFT code, r²SCAN DFPT Γ-point phonons, permittivity and Born charges with their ground state (16 atoms, 45 k-points, further k-points of its own for the field's response): 67 s on 16 vCPUs (Intel Xeon).", "Our DFT code, r²SCAN DFPT Γ-point phonons with their ground state (16 atoms, 160 k-points): 63 s on 16 vCPUs (Intel Xeon).", "pydefect, finite-size charge corrections, 18 runs: 2 to 4 s each on 4 vCPUs (AMD EPYC), summing to 61 s.", "Its runs, timed or not, include those on the perfect crystal, and any on an element, but not those behind its hull of competing phases."]}}